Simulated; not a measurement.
{"formula": "V2AlC", "space_group": "P6_3/mmc", "property": "the elastic constants, and the bulk, shear and Young's moduli", "method": {"name": "small strains, starting from the crystal as relaxed in PBEsol", "program": "our DFT code", "run_in": "PBEsol", "as_run": ["Our DFT code strained the relaxed crystal, in PBEsol."], "in_general": "The cell is strained slightly along each independent direction, its atoms are relaxed, and the elastic constants are read from the stresses, in the ground state's own method and magnetic order. The moduli are Hill's means for a dense polycrystal at 0 K. They say how a perfect crystal gives at first, and nothing of when it yields or breaks. Our DFT code, VASP or ABINIT gives the forces and stresses, and our own scripts fit the constants to them. Outside our DFT code they also relax the atoms, and they correct VASP's stress for its cutoff."}, "notes": ["Our DFT code strained the relaxed crystal, in PBEsol."], "values": {"bulk_modulus_in_GPa": 184, "shear_modulus_in_GPa": 142, "Young's_modulus_in_GPa": 338}, "structure": {"cell": {"a": 2.878, "c": 13.022}, "sites": [["V", "4f", "1/3", "2/3", 0.5853], ["Al", "2c", "1/3", "2/3", 0.25], ["C", "2a", 0, 0, 0]], "relaxed_in": "PBEsol", "starting_structure": "a calculated one from the Materials Project"}, "notes_on_the_results": {"notes": ["Elastic constants in GPa (atoms relaxed under strains of about 2%, x along a and y in the plane of a and b): C₁₁ = 361, C₁₂ = 78.5, C₁₃ = 109, C₃₃ = 341, C₄₄ = 159.", "A polycrystal, by Hill's mean: bulk modulus 184 GPa, shear modulus 142 GPa, Young's modulus 338 GPa, Poisson's ratio 0.19."]}, "run_times": {"this_calculation": ["Our DFT code, PBEsol relaxation in a fixed cell for the elastic constants, 4 runs (8 atoms, 3,174 k-points): from 7 s (3 steps) to 1.9 min (4 steps) on 16 vCPUs, summing to 3.1 min."]}}